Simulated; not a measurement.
{"formula": "Ba4GdMn3O12", "space_group": "R-3m", "property": "orbital make-up of the electronic states", "method": {"name": "r²SCAN+U (U = 1.7 eV on Mn), with Löwdin's projections of the states", "program": "our DFT code", "known_error": "In our tests on eleven compounds of Cr to Ni, VASP's U, which acts on other orbitals than our DFT code's, gave the d states 1 to 9 points more of the valence edge, in one made the lowest empty state another band's, and moved the d states' centre up by up to 0.4 eV and the anion's p down by up to 0.6 in the five where those were compared, while another choice of orbitals often changes a share by 10 to 60% of itself."}, "notes": ["Our DFT code projects the states on free atoms' orbitals, made orthogonal by Löwdin's method, and our own script averages over energy, so counts and shares are approximate.", "A shell's centre is the mean energy of the middle 80% of its filled states, over all its element's atoms, and its marks are the means around their 10% and 90% points. Its count includes its share of the bonds, so a formally empty shell has one too.", "What a shell has below the lowest energy that is counted, as in the 2s bands of N, O and F, is left out, so its count can be short.", "r²SCAN puts Gd's filled 4f states about 3 eV too high, and its empty ones too low.", "Energies are from the Fermi level, and states are counted down to −12 eV, or −17 for Ba 5p. A shell may have gaps between its marks, so its centre is a mean and needn't be a level. Weight in a distant band can pull a mark far out, and the centre too.", "The U lowers the filled states of the shell that it acts on and raises the empty ones, so these figures depend on its size.", "Densities of states are of both spins, and are converged to about 5%, except beside narrow peaks and in dips. Those at the Fermi level are averaged over about 0.1 eV, so beside a steep edge they take in its tail.", "The rest of the states lies in shells that aren't named, such as most elements' outer s, or in no orbital, as between the atoms. Most metals' empty p shells aren't projected on, so their neighbours' counts and shares take in part of that weight.", "The empty d shell of Ba is projected on for the shares, and not for the counts.", "The d shells of Ba and Gd are wide enough to take in part of the neighbours' states, so their weight in the filled states and at the Fermi level can be too high.", "These states are calculated without spin–orbit coupling, which would split Ba 5p and Gd 4f.", "The remaining notes are on the crystal's structure and ground state.", "r²SCAN+U can choose the wrong magnetic order, or give one to a crystal that really has none."], "caution": "The crystal's structure or ground state is in some doubt; see the notes after the results.", "values": {"filled_shells": {"Ba 5p": {"electrons_per_atom": 5.9, "centre_eV": -10.67, "lower_mark_eV": -10.9, "upper_mark_eV": -9.9}, "Gd 5d": {"electrons_per_atom": 1.4, "centre_eV": -2.63, "lower_mark_eV": -6.1, "upper_mark_eV": -0.9}, "Gd 4f": {"electrons_per_atom": 7.0, "centre_eV": -2.08, "lower_mark_eV": -2.7, "upper_mark_eV": -1.3}, "Mn 3d": {"electrons_per_atom": 4.8, "centre_eV": -3.51, "lower_mark_eV": -5.0, "upper_mark_eV": -0.7}, "O 2p": {"electrons_per_atom": 5.0, "centre_eV": -1.97, "lower_mark_eV": -4.2, "upper_mark_eV": -0.3}}, "states_at_the_fermi_level_per_eV_per_atom": 0.48, "mean_states_per_eV_per_atom_in_ranges_from_the_fermi_level": {"−1.5 to 0 eV": 1.02, "−0.3 to 0 eV": 0.9, "0 to 0.3 eV": 0.17, "0 to 1.5 eV": 0.034}, "shares_at_the_fermi_level_percent": {"O 2p": 78, "Mn 3d": 14, "Gd 4f": 3, "Ba 5d": 2, "the rest": 2}, "states_at_the_fermi_level_per_eV_per_atom_of_its_element": {"Ba 5d": 0.047, "Gd 5d": 0.038, "Gd 4f": 0.29, "Mn 3d": 0.44, "O 2p": 0.62}}, "structure": {"cell": {"a": 5.822, "c": 28.651}, "sites": [["Ba", "6c", 0, 0, 0.1304], ["Ba", "6c", 0, 0, 0.2821], ["Gd", "3a", 0, 0, 0], ["Mn", "3b", 0, 0, 0.5], ["Mn", "6c", 0, 0, 0.4118], ["O", "18h", 0.1461, 0.8539, 0.4582], ["O", "18h", 0.1551, 0.8449, 0.6211]], "relaxed_in": "r²SCAN+U (U = 1.7 eV on Mn)", "starting_structure": "a guess, made by putting other elements into another crystal's structure, and relaxing or resizing it with learned potentials"}, "ground_state": {"method": "r²SCAN+U", "program": "our DFT code", "energy_above_hull_meV_per_atom": 15, "magnetic_order": "ferrimagnetic", "kind_of_order_is_decided_in_this_method": false}, "notes_on_the_results": {"notes": ["Within 1.5 eV of the Fermi level the density of states, per eV and atom and averaged over about 0.1 eV, is highest (1.47) at −0.45 eV. It stays above half of that from −1.13 to −0.08 eV. Within 1.5 eV of the Fermi level it is lowest (0.000) at the upper end of that range.", "The remaining notes are on the crystal's structure and ground state.", "The magnetic order is undecided, since the lowest states are too close to rank with confidence.", "The electrons with a U may settle in several states, and this is the lowest that a search found in this cell.", "The ground state's Fermi level lies about 0.3 eV below a gap of about 2.5 eV, with 1 hole between them for every 20 atoms. A functional without exact exchange, or a high symmetry, can spread out a carrier that the real crystal traps.", "The crystal comes out as a metal with its U, which suits insulators: a U favours moments, and an order of charges or orbitals that would open a gap can be missed."]}, "run_times": {"this_property": ["Our DFT code, r²SCAN+U single point with density of states, 2 runs (20 atoms, 7×7×7 k-mesh, 13×13×13 k-mesh for the density of states, spin-polarised): 1.8 to 2.7 min each on 16 vCPUs.", "Of these, the runs added for the analysis of the shells (methods run: r²SCAN+U) used 29 vCPU-minutes.", "Of these, the runs added for the analysis of the Fermi level (methods run: r²SCAN+U) used 43 vCPU-minutes.", "A calculation may also rest on runs that weren't added for it."]}}